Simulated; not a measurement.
{"formula": "TiVO4", "space_group": "Cm", "property": "electric field gradients and quadrupole couplings", "method": {"name": "r²SCAN+U (U = 1.4 eV on Ti and 1 eV on V)", "program": "dft", "known_error": "In our tests on 74 crystals, none a known magnet or with a U, 83 quadrupole couplings lay typically 10% from the measured ones, but small ones can be far off, and in four salts with nearly degenerate d orbitals Fe's Mössbauer splittings were mostly 1.6 to 3 times too large."}, "notes": ["The gradients are for atoms at rest. Vzz is the tensor's principal value of largest size. A coupling is the size of eQVzz/h, for the isotope's tabulated quadrupole moment Q (Stone, IAEA, INDC(NDS)-0833, 2021). A site's number counts its element's sites in the structure's order.", "The gradients are those of the magnetic state, whose order, uneven filling of the orbitals or slight distortion can give a site a gradient or an asymmetry that the structure's symmetry forbids. Where it makes a site's atoms differ, the largest is given. An NQR line leaves out the hyperfine field of that order, which would split it.", "The remaining notes are on the crystal's structure and ground state.", "r²SCAN+U can choose the wrong magnetic order, or give one to a crystal that really has none.", "A U can give moments to a compound with one d electron that really has none, as it does the metal SrVO₃, and VO₂, whose ions really pair."], "caution": "The crystal's structure or ground state is in some doubt; see the notes after the results.", "structure": {"cell": {"a": 10.226, "b": 3.829, "c": 3.694, "beta": 110.49}, "sites": [["Ti", "2a", 0, 0, 0], ["V", "2a", 0.263, 0, 0.7097], ["O", "2a", 0.0526, 0, 0.5463], ["O", "2a", 0.223, 0, 0.214], ["O", "2a", 0.4612, 0, 0.9515], ["O", "2a", 0.8012, 0, 0.7953]], "relaxed_in": "r²SCAN+U (U = 1.4 eV on Ti and 1 eV on V)", "starting_structure": "a calculated one from the Materials Project"}, "values": {"sites": {"Ti": {"Vzz_1e21_V_per_m2": -3.1, "asymmetry": 0.73, "isotope": "49Ti", "quadrupole_coupling_size_MHz": 18.5, "highest_NQR_line_MHz": 3.75}, "V": {"Vzz_1e21_V_per_m2": 6.24, "asymmetry": 0.14, "Vzz_axis": "towards a neighbouring O", "isotope": "51V", "quadrupole_coupling_size_MHz": 7.85, "highest_NQR_line_MHz": 1.68}, "O1": {"Vzz_1e21_V_per_m2": -3.23, "asymmetry": 0.52, "isotope": "17O", "quadrupole_coupling_size_MHz": 2.0, "highest_NQR_line_MHz": 0.573}, "O2": {"Vzz_1e21_V_per_m2": 2.47, "asymmetry": 0.25, "isotope": "17O", "quadrupole_coupling_size_MHz": 1.53, "highest_NQR_line_MHz": 0.454}, "O3": {"Vzz_1e21_V_per_m2": -2.22, "asymmetry": 0.18, "isotope": "17O", "quadrupole_coupling_size_MHz": 1.37, "highest_NQR_line_MHz": 0.409}, "O4": {"Vzz_1e21_V_per_m2": 3.73, "asymmetry": 0.46, "isotope": "17O", "quadrupole_coupling_size_MHz": 2.31, "highest_NQR_line_MHz": 0.667}}}, "ground_state": {"method": "r²SCAN+U", "program": "dft", "energy_above_hull_meV_per_atom": 28, "magnetic_order": "ferromagnetic"}, "notes_on_the_results": {"notes": ["By Löwdin's projections, V's d orbitals hold 3.16 electrons, and dxy + dx²−y² − (dxz + dyz)/2 − dz² is +0.53, with z along the axis of Vzz. These counts move charge from anions to cations, so they compare only between sites with like neighbours, and to about 0.03 electron. A positive imbalance makes Vzz more positive, but uneven p orbitals, which aren't counted, often outweigh it.", "The remaining notes are on the crystal's structure and ground state.", "Another structure of this formula, one from Alexandria in space group C2/m, lies 23 meV per atom below the crystal.", "The electrons with a U may settle in several states, and this is the lowest that a search found in this cell."]}, "run_times": {"this_property": ["r²SCAN+U single point with electric field gradients (6 atoms, 576 k-points, spin-polarised): 50 s on 4 vCPUs (AMD EPYC).", "r²SCAN+U single point (6 atoms, 576 k-points, spin-polarised): 59 s on 4 vCPUs (AMD EPYC).", "Together these used 7.3 vCPU-minutes."]}}